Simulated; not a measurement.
{"formula": "BaLaTi2O5", "space_group": "P4/mmm", "property": "magnetic moments under pressure", "method": {"name": "r²SCAN+U (U = 1.4 eV on Ti), from cells of slightly less and more volume with the shape and atoms relaxed, at 0 K", "program": "dft", "known_error": "In our tests of r²SCAN on three strongly magnetic metals, the net moment's fall with pressure was within 12% of the measured one in two of them, but three times too small in YFe₂, and in 29 crystals whose d ln m/d ln V was 1 or more, another meta-GGA found no magnetic order in half, and typically differed by a factor of two in the rest."}, "notes": ["The remaining notes are on the crystal's structure and ground state.", "r²SCAN+U can choose the wrong magnetic order, or give one to a crystal that really has none.", "A U can give moments to a compound with one d electron that really has none, as it does the metal SrVO₃, and VO₂, whose ions really pair."], "caution": "The crystal's structure or ground state is in some doubt; see the notes after the results.", "structure": {"cell": {"a": 3.988, "c": 7.705}, "sites": [["Ba", "1a", 0, 0, 0], ["La", "1b", 0, 0, 0.5], ["Ti", "2h", 0.5, 0.5, 0.2621], ["O", "1c", 0.5, 0.5, 0], ["O", "4i", 0, 0.5, 0.2784]], "relaxed_in": "r²SCAN+U (U = 1.4 eV on Ti)", "starting_structure": "a calculated one, made by putting other elements into a structure from the Materials Project or the Crystallography Open Database and relaxing it with the learned potential PET-OMat"}, "values": {"log_moment_slope_with_log_volume": 2.32, "hydrostatic_bulk_modulus_GPa": 150}, "ground_state": {"method": "r²SCAN+U", "program": "dft", "energy_above_hull_meV_per_atom": 32, "magnetic_order": "antiferromagnetic"}, "notes_on_the_results": {"notes": ["With 2% less and more volume (steps of 0.02 in ln V), and the shape and atoms relaxed, in the same magnetic order, the pressure changes by +3.12 and −2.87 GPa, which is a bulk modulus of 150 GPa. Each 1% of volume changes a by 0.24% and c by 0.52%.", "The integral of the spin density's size, which is 0.18 μB per atom, changes by −4.64% when squeezed and by +4.65% when stretched, so d ln m/d ln V is 2.32.", "The remaining notes are on the crystal's structure and ground state.", "The lowest calculated mixture of competing phases rests on the fitted energy of Ti, with which that metal's compounds are usually off by 0.1 eV for each of its atoms, and seldom by over 0.3. Alloys and other metal-rich compounds of Ti are left out in r²SCAN+U, and one of them might lower the mixture.", "The Ti ions lie on a symmetry axis and, by a rough count from the net moment, may have their d level partly filled, and no run started from a Jahn–Teller distortion that alternates from ion to ion. So r²SCAN+U could have missed a gap that needs such a distortion, or an order of the orbitals or charges.", "The crystal comes out as a metal with its U, which suits insulators: a U favours moments, and an order of charges or orbitals that would open a gap can be missed."]}, "run_times": {"this_property": ["r²SCAN+U relaxation in a fixed cell, 5 runs (18 atoms, 392 k-points, spin-polarised): from 20 s (1 step) to 44 s (4 steps) on 16 vCPUs (AMD EPYC), summing to 2.4 min."]}}